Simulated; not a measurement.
{"formula": "AgInS2", "space_group": "Pna2_1", "property": "band gap under pressure", "method": {"name": "r²SCAN, from cells of slightly less and more volume with the shape and atoms relaxed, at 0 K", "program": "dft", "known_error": "In our tests of r²SCAN on nine mostly stiff crystals without moments, the gap's dE/d ln V was on average 1.0 eV from the measured one and its dE/dP 7 meV per GPa, though a soft crystal's error per GPa can be many times that."}, "notes": ["The remaining notes are on the crystal's structure and ground state.", "r²SCAN puts Cu's and Ag's filled d levels too high, so such a compound's gap is typically 0.6 to 1.1 eV too narrow, and can close."], "structure": {"cell": {"a": 7.049, "b": 8.299, "c": 6.743}, "sites": [["Ag", "4a", 0.0883, 0.1239, 0], ["In", "4a", 0.077, 0.6258, -0.0043], ["S", "4a", 0.0718, 0.6217, 0.3641], ["S", "4a", 0.0892, 0.1286, 0.3787]], "relaxed_in": "r²SCAN", "starting_structure": "a measured one from the Crystallography Open Database"}, "values": {"gap_slope_with_pressure_meV_per_GPa": 18.7, "gap_slope_with_log_volume_eV": -1.08, "least_direct_gap_slope_with_log_volume_eV": -1.08, "hydrostatic_bulk_modulus_GPa": 58.0}, "measured": ["Measured on AgInS2 (chalcopyrite, I-42d): bulk modulus 54.1 GPa."], "ground_state": {"method": "r²SCAN", "program": "dft", "energy_above_hull_meV_per_atom": 0, "band_gap_eV": 0.97, "magnetic_order": "none"}, "notes_on_the_results": {"notes": ["With 2% less and more volume (steps of 0.02 in ln V), and the shape and atoms relaxed, the pressure changes by +1.22 and −1.10 GPa, which is a bulk modulus of 58.0 GPa. Each 1% of volume changes a by 0.36%, b by 0.36% and c by 0.28%.", "The r²SCAN gap changes by +22 meV when squeezed and by −21 meV when stretched, so dE/d ln V is −1.08 eV and dE/dP is 18.7 meV per GPa.", "The gap stays direct, so the least direct gap has nearly the same slope."]}, "run_times": {"this_property": ["r²SCAN relaxation in a fixed cell, 6 runs (16 atoms, 96 k-points): from 35 s (1 step) to 83 s (5 steps) on 16 vCPUs, summing to 5.0 min.", "r²SCAN single point with band energies, 3 runs (16 atoms, 72 k-points): from 11 s (bands at 46 k-points) to 29 s (bands at 30 k-points) on 16 vCPUs (AMD EPYC), summing to 67 s.", "Together these used 97 vCPU-minutes."]}}